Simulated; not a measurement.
{"material": "amorphous B₆₆Si₂₈O₆ at 2.515 g/cm³", "family": "covalent amorphous films", "design": {"base": "B", "second": "Si", "second_percent": 28, "third": "O", "third_percent": 6, "fourth": null, "fourth_percent": 0, "packing": 104}, "nominal_atomic_percent": {"B": 66.0, "O": 6.0, "Si": 28.0}, "method": "One cell of this glass, which learned potentials quenched from the melt and DFT then relaxed. One cell's values scatter about the glass's. Springs hindered gas molecules from forming while it was hot, and where there is Si they also hinder any O from bonding to C or H. The density is an input. So fast a quench leaves far more dangling bonds than a real film has, and the composition may really crystallise or unmix. VASP then calculated the cells in r²SCAN+rVV10 at one k-point, without spin. A cell counts as relaxed if no force is over 0.15 eV/Å. A learned potential proposes how the ions follow a strain or a field, and directions in which it slides are pinned. That can leave one cell's modulus a fifth too high. The moduli are Voigt's averages, an upper bound. Neighbours are counted within 0.4 Å of the sum of their covalent radii but not across four-membered rings, and their means are over the atoms other than hydrogen. The mean bond length averages each kind of bond's median, and leaves out bonds to hydrogen. The formation energy is from the elements' crystals and molecules, whose runs had their own cutoff and k-meshes, with no correction. The electrons' responses are plain r²SCAN's. The spectrum is of independent electrons on a finer mesh, with the empty bands raised by HSE06's shift. The index is at 633 nm, from ε∞ in a finite field, with that spectrum's dispersion. A defect's absorption can pull a cell's index below √ε∞.", "check_against_measurements": {"summary": "Against measurements on deposited films, at their measured densities, this method's mean error, and its root-mean-square error in a change, were: Young's modulus 15% high and 31% (9 cases, and 4 with no value); index 31% high and 76% (10 cases, and 7 with no value); dielectric constant κ 4% low and 23% (13 cases, and 1 with no value). Over amorphous materials of all sorts, they were 1% high and 2% for 50 bond lengths, and 1% high and 13% for 53 coordination numbers. The index did no better than predicting no change. No formation energy or thermal conductivity was compared.", "properties": {"Young's modulus": {"bar": "missed, with an error in a change of 31%, against a bar of 22% and 143% for predicting no change", "least_change_taken_as_resolved": "37%"}, "dielectric constant κ": {"bar": "missed, with an error in a change of 23%, against a bar of 15% and 40% for predicting no change", "least_change_taken_as_resolved": "27%"}, "mean bond length": {"bar": "missed, with an error in a change of 2.7% among films, against a bar of 2% and 22% for predicting no change", "least_change_taken_as_resolved": "4%"}, "mean coordination number": {"bar": "missed, with an error in a change of 13% (15% among films), against a bar of 10% and 69% for predicting no change", "least_change_taken_as_resolved": "17%"}}, "failed": {"refractive index": "an error in a change of 76%, against a bar of 3.5% and 18% for predicting no change"}}, "atoms_in_the_cell": {"B": 66, "O": 6, "Si": 28}, "density_g_per_cm3": 2.515, "youngs_modulus_gpa": 193.24, "mean_coordination": 5.1, "mean_bond_length_angstrom": 1.896, "formation_energy_ev_per_atom": 0.089, "pressure_gpa": 0.664, "bulk_modulus_gpa": 121.083, "shear_modulus_gpa": 78.297, "failures": [], "structure_from_the_learned_potential": {"cubic_cell_side_angstrom": 10.176, "positions_angstrom": {"B": [[4.71, 0.648, 1.821], [4.589, 5.65, 4.034], [0.096, 9.165, 0.363], [2.899, 4.694, 6.619], [2.374, 3.375, 4.207], [4.201, 0.917, 0.064], [9.679, 5.398, 1.687], [1.446, 3.11, 0.256], [1.819, 4.819, 0.116], [8.3, 0.958, 2.733], [7.788, 9.417, 4.957], [8.6, 1.425, 9.728], [5.28, 4.516, 1.373], [4.971, 4.73, 9.845], [9.924, 1.811, 5.275], [6.732, 0.698, 5.056], [5.922, 3.38, 9.228], [7.202, 1.716, 3.819], [8.565, 6.635, 2.252], [2.94, 0.751, 1.775], [1.762, 4.577, 5.293], [5.967, 1.102, 0.767], [2.862, 5.773, 1.263], [2.579, 1.779, 0.295], [8.639, 2.896, 0.392], [1.179, 1.586, 9.605], [9.3, 5.657, 3.631], [8.837, 3.861, 1.662], [3.572, 4.556, 4.927], [9.074, 4.713, 0.189], [8.869, 3.859, 3.32], [2.116, 1.959, 6.667], [4.067, 6.312, 2.471], [3.982, 2.838, 4.693], [8.744, 9.561, 3.39], [5.582, 1.692, 9.277], [1.555, 4.141, 1.726], [10.112, 0.482, 9.474], [7.731, 0.898, 1.043], [7.062, 2.199, 10.051], [6.196, 4.866, 8.512], [9.954, 2.569, 9.458], [4.398, 3.688, 6.285], [8.853, 2.208, 3.944], [1.46, 3.676, 6.853], [7.858, 4.83, 4.385], [1.173, 2.783, 5.382], [6.308, 5.798, 4.159], [3.828, 1.988, 6.221], [1.173, 5.742, 1.517], [9.345, 2.303, 2.156], [7.803, 6.474, 3.814], [7.071, 10.115, 3.502], [9.463, 9.3, 4.96], [7.858, 2.088, 5.344], [5.482, 7.283, 1.73], [3.336, 5.48, 9.753], [0.319, 5.753, 0.045], [5.9, 4.114, 7.028], [1.764, 2.148, 1.844], [3.154, 3.124, 7.445], [8.678, 9.924, 0.105], [7.219, 3.962, 2.858], [4.522, 6.068, 0.774], [6.836, 6.39, 2.267], [2.601, 1.816, 4.972]], "O": [[6.526, 4.857, 1.969], [2.055, 3.322, 2.748], [0.442, 1.624, 2.187], [9.785, 1.084, 6.659], [4.507, 3.511, 1.864], [6.492, 2.754, 3.11]], "Si": [[4.829, 2.31, 2.938], [8.151, 5.347, 8.721], [7.353, 7.567, 5.453], [9.154, 8.456, 1.837], [3.807, 3.009, 9.329], [0.323, 7.569, 9.329], [2.171, 7.174, 2.654], [2.977, 6.219, 7.906], [5.236, 6.495, 7.845], [8.135, 0.525, 6.584], [5.463, 9.161, 2.669], [6.296, 0.262, 8.059], [0.189, 0.478, 3.699], [4.189, 9.005, 4.681], [3.553, 9.24, 9.559], [0.825, 6.204, 4.54], [1.972, 9.118, 1.201], [2.452, 0.18, 3.794], [0.319, 7.963, 6.013], [9.748, 3.767, 7.757], [8.608, 7.351, 7.588], [1.006, 0.55, 7.653], [7.742, 3.86, 6.183], [7.453, 8.77, 9.152], [5.418, 7.828, 9.848], [1.94, 8.365, 7.812], [5.06, 0.427, 6.132], [5.059, 7.025, 5.542]]}}, "structure_relaxed_by_dft": {"cubic_cell_side_angstrom": 10.176, "positions_angstrom": {"B": [[4.719, 0.625, 1.776], [4.569, 5.579, 3.922], [0.171, 9.202, 0.319], [2.915, 4.736, 6.616], [2.264, 3.366, 4.244], [4.241, 0.943, 10.164], [9.683, 5.676, 1.336], [1.646, 3.038, 0.326], [1.911, 4.761, 0.165], [8.23, 0.947, 2.818], [7.667, 9.462, 5.041], [8.608, 1.475, 9.693], [5.346, 4.388, 1.28], [4.976, 4.732, 9.817], [9.835, 1.946, 5.335], [6.675, 0.692, 5.15], [5.916, 3.377, 9.33], [7.137, 1.695, 3.906], [8.556, 6.667, 2.125], [2.916, 0.725, 2.009], [1.721, 4.58, 5.335], [5.894, 1.219, 0.77], [2.905, 5.902, 1.176], [2.675, 1.684, 0.414], [8.683, 2.873, 0.508], [1.207, 1.548, 9.818], [9.28, 5.525, 3.444], [9.515, 3.955, 1.686], [3.528, 4.534, 4.901], [9.053, 4.699, 0.084], [8.776, 3.807, 3.232], [2.051, 2.004, 6.778], [4.044, 6.35, 2.44], [3.866, 2.794, 4.695], [8.723, 9.586, 3.414], [5.602, 1.715, 9.273], [1.113, 4.049, 1.703], [10.155, 0.51, 9.346], [8.007, 1.256, 1.153], [7.089, 2.217, 10.089], [6.129, 4.795, 8.47], [10.019, 2.467, 9.527], [4.339, 3.681, 6.252], [8.822, 2.178, 3.951], [1.511, 3.74, 6.951], [7.89, 4.846, 4.304], [1.075, 2.859, 5.51], [6.282, 5.583, 3.913], [3.768, 1.99, 6.259], [1.214, 5.812, 1.303], [9.319, 2.354, 2.179], [7.795, 6.452, 3.68], [7.014, 10.102, 3.547], [9.256, 9.002, 4.944], [7.888, 2.177, 5.429], [5.495, 7.236, 1.701], [3.383, 5.468, 9.715], [0.437, 5.695, 9.919], [5.787, 4.195, 6.933], [1.803, 2.136, 1.947], [3.149, 3.153, 7.479], [8.746, 10.012, 0.165], [7.043, 3.962, 3.027], [4.549, 6.063, 0.769], [6.85, 6.355, 2.179], [2.482, 1.809, 5.083]], "O": [[6.61, 4.705, 1.843], [1.909, 3.363, 2.796], [0.429, 1.564, 2.23], [9.854, 0.837, 6.449], [4.5, 3.497, 1.87], [6.37, 2.715, 3.235]], "Si": [[4.727, 2.277, 2.951], [8.067, 5.21, 8.577], [7.628, 7.54, 5.393], [9.084, 8.527, 1.78], [3.775, 3.035, 9.372], [0.354, 7.609, 9.198], [2.12, 7.18, 2.615], [3.078, 6.297, 7.83], [5.353, 6.529, 7.853], [8.143, 0.576, 6.614], [5.449, 9.127, 2.658], [6.301, 0.281, 8.093], [0.127, 0.552, 3.681], [4.198, 8.926, 4.719], [3.561, 9.247, 9.558], [0.767, 6.097, 4.419], [2.027, 9.161, 1.249], [2.39, 0.153, 3.944], [0.171, 7.776, 5.971], [0.044, 4.098, 8.346], [8.59, 7.352, 7.782], [0.999, 0.446, 7.556], [7.549, 4.013, 6.058], [7.44, 8.835, 9.262], [5.415, 7.884, 9.862], [2.057, 8.432, 7.783], [4.985, 0.392, 6.208], [5.237, 6.92, 5.487]]}}, "run_times": ["melt and quenches on learned NEPs in LAMMPS, and an anneal on PET-MAD-S 1.6, 6 runs (100 atoms): 10,246 to 10,727 s each on 4 vCPUs (AMD EPYC).", "r²SCAN+rVV10 relaxation in VASP, 6 runs (100 atoms): 553 to 1,417 s each on 16 vCPUs (AMD EPYC, Intel Xeon).", "r²SCAN response to a field in VASP, 2 runs (100 atoms): 1,108 to 1,436 s each on 16 vCPUs (AMD EPYC).", "r²SCAN+rVV10 force constants in VASP, with no result: 308 s on 16 vCPUs (Intel Xeon).", "r²SCAN+rVV10 elastic constants in VASP, with no result: 436 s on 16 vCPUs (AMD EPYC).", "HSE06 levels in VASP, 4 runs (100 atoms): 68 to 103 s each on 16 vCPUs (AMD EPYC, Intel Xeon).", "r²SCAN optical spectrum in VASP, 4 runs (100 atoms): 240 to 465 s each on 16 vCPUs (AMD EPYC, Intel Xeon).", "r²SCAN response to a field in VASP, with no result, 2 runs: 2,424 to 3,816 s each on 16 vCPUs (AMD EPYC, Intel Xeon).", "r²SCAN+rVV10 elastic constants in VASP, 5 runs (100 atoms): 941 to 1,519 s each on 16 vCPUs (AMD EPYC).", "r²SCAN+rVV10 force constants in VASP (100 atoms): 391 s on 16 vCPUs (Intel Xeon)."]}